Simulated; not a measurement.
{"material": "amorphous Zn₀.₉Ta₀.₁O₀.₇N₀.₃ on GaN", "family": "amorphous insulators on GaN and silicon carbide", "design": {"channel": "GaN", "host": "Zn", "guest": "Ta", "share": 0.1, "nitrogen": 0.3}, "what": "one cell of amorphous Zn₀.₉Ta₀.₁O₀.₇N₀.₃", "formula": "Ta7Zn63N21O49", "method": "Quenched from the melt with the learned potential PET-MAD, which also gave the vibrations, and relaxed with its cell in r²SCAN (our DFT code). The gap with vibrations is from one snapshot, so its difference from the gap at rest is noisy. A gap is at Γ. It passes over one filled level for every 20 anions, and up to as many empty ones that are spread over fewer than ten atoms. The optical permittivity is from r²SCAN in VASP.", "check_against_measurements": {"summary": "Barriers for holes were compared with 18 photoemission values from three groups, mostly of simple oxides on GaN. A change of insulator within one group's values was 0.63 eV off, against 1.03 eV for predicting no change, but among the metal oxides alone it was hardly better than predicting no change. Barriers for electrons failed the same check (1.6 eV off, no better than no change), and oxynitrides, the interface's own dipole and the other properties are unchecked.", "properties": {"barrier for holes": {"bar": "missed, with an error in a change of 0.63 eV, where 0.5 was allowed and predicting no change gives 1.03", "least_change_taken_as_resolved": "0.65 eV"}}, "failed": {"barrier for electrons": "an error in a change of 1.63 eV, against a bar of 0.50 and 1.60 for predicting no change"}}, "known_limit": "Against 12 measured cases on GaN and SiC, ten of this method's conduction edges were within about 0.8 eV, as often high as low. MgO's was about 3 eV too low, and that of an oxide of Al and Ti 1.5 eV too high. So a change in the barrier for electrons between insulators was no better than predicting none.", "caveats": ["By our own rule, a cell is partly crystallised if its cations' strongest Bragg peak is over half a perfect crystal's. Glassy ones have 0.15 to 0.4 of it, and some lie between.", "The hybrid's gaps of these glasses can miss those of real films by about 2 eV either way. Silica's is 9.9 eV against a measured 8.9 (Afanas'ev and Stesmans, 2000), and MgO's barriers on GaN are 2.3 eV for holes and 0.1 for electrons, against a measured 1.2 and 2.8 (Supardan and colleagues, 2019)."], "quench_ps": 15.9, "partly_crystallised": false, "density_g_cm3": 6.029, "optical_permittivity_zz": 4.981, "gap_ev": {"r2scan": 1.421, "hse06": 2.37, "dielectric_dependent_pbe0": 2.688, "dielectric_dependent_pbe0_with_vibrations": 2.659}, "cations": {"Ta": {"anions_around": 5.143, "median_bond_angstrom": 1.98}, "Zn": {"anions_around": 3.714, "median_bond_angstrom": 1.982}}, "largest_force_left_ev_angstrom": 0.049, "structure_from_learned_potential": {"lattice_angstrom": [[12.141, 0.0, 0.0], [0.0, 12.141, 0.0], [0.0, 0.0, 12.141]], "sites_fractional": [["Zn", 0.5972, 0.7843, 0.7871], ["O", 0.8308, 0.6285, 0.8928], ["O", 0.5292, 0.762, 0.4242], ["Zn", 0.5078, 0.1939, 0.9426], ["O", 0.0492, 0.0871, 0.2862], ["Zn", 0.611, 0.9354, 0.3345], ["Ta", 0.8375, 0.9373, 0.1614], ["O", 0.3207, 0.7862, 0.2894], ["O", 0.1698, 0.312, 0.2751], ["Zn", 0.0925, 0.2236, 0.886], ["O", 0.1079, 0.1796, 0.0645], ["O", 0.3551, 0.6621, 0.5563], ["O", 0.3472, 0.9697, 0.7842], ["Zn", 0.9331, 0.3279, 0.0409], ["O", 0.1578, 0.5371, 0.6282], ["N", 0.7461, 0.8259, 0.0834], ["Zn", 0.48, 0.7741, 0.2699], ["Zn", 0.9131, 0.3642, 0.7825], ["Zn", 0.4255, 0.9523, 0.9252], ["Zn", 0.355, 0.9012, 0.158], ["O", 0.1342, 0.6967, 0.46], ["O", 0.3909, 0.1944, 0.6353], ["Ta", 0.1416, 0.5497, 0.0225], ["Zn", 0.6893, 0.5426, 0.8922], ["O", 0.4095, 0.8163, 0.0176], ["O", 0.0057, 0.4737, 0.0474], ["O", 0.7371, 0.8723, 0.5441], ["O", 0.6279, 0.2661, 0.5967], ["Zn", 0.7627, 0.2083, 0.2354], ["Ta", 0.5119, 0.6612, 0.5362], ["N", 0.9413, 0.2642, 0.8982], ["Zn", 0.5416, 0.3728, 0.5142], ["Zn", 0.5016, 0.5444, 0.3004], ["Zn", 0.8446, 0.1357, 0.9151], ["Zn", 0.6846, 0.2848, 0.0263], ["Zn", 0.0453, 0.5512, 0.7513], ["N", 0.2334, 0.413, 0.0234], ["N", 0.0298, 0.4814, 0.4155], ["N", 0.2865, 0.7437, 0.7831], ["Zn", 0.7503, 0.7156, 0.5213], ["Zn", 0.2497, 0.6654, 0.2153], ["N", 0.8982, 0.3039, 0.1977], ["Ta", 0.7236, 0.7104, 0.23], ["O", 0.4172, 0.2954, 0.8696], ["O", 0.2228, 0.1322, 0.8813], ["Zn", 0.76, 0.7682, 0.9353], ["Zn", 0.3143, 0.7183, 0.9344], ["Zn", 0.9679, 0.705, 0.1811], ["N", 0.0035, 0.919, 0.4541], ["N", 0.9066, 0.4966, 0.7012], ["Zn", 0.6852, 0.2797, 0.7555], ["O", 0.265, 0.3949, 0.4898], ["O", 0.1096, 0.662, 0.1362], ["Zn", 0.2745, 0.3942, 0.8726], ["Zn", 0.172, 0.3095, 0.1187], ["Zn", 0.2996, 0.3973, 0.3229], ["Zn", 0.9307, 0.5089, 0.5376], ["N", 0.8396, 0.6111, 0.1751], ["O", 0.4186, 0.086, 0.0211], ["O", 0.8588, 0.0257, 0.7922], ["Zn", 0.6897, 0.4983, 0.4073], ["N", 0.6691, 0.1955, 0.8923], ["Zn", 0.7691, 0.9384, 0.686], ["Zn", 0.649, 0.045, 0.8489], ["Zn", 0.2893, 0.6081, 0.7002], ["Zn", 0.8785, 0.6878, 0.7343], ["Zn", 0.0133, 0.7726, 0.5478], ["Zn", 0.5811, 0.9169, 0.5688], ["O", 0.648, 0.6296, 0.6179], ["O", 0.0724, 0.0392, 0.6877], ["N", 0.2749, 0.8994, 0.5529], ["Zn", 0.1237, 0.9659, 0.5541], ["Zn", 0.1783, 0.002, 0.8063], ["Zn", 0.5305, 0.0814, 0.1499], ["Zn", 0.8748, 0.5615, 0.0226], ["Zn", 0.6175, 0.4973, 0.112], ["O", 0.7276, 0.6494, 0.3742], ["Zn", 0.8216, 0.4475, 0.2057], ["Zn", 0.2484, 0.0934, 0.0345], ["N", 0.9813, 0.866, 0.1704], ["O", 0.6454, 0.4384, 0.7772], ["O", 0.777, 0.4221, 0.5158], ["Ta", 0.1617, 0.5414, 0.4608], ["N", 0.5133, 0.9302, 0.1982], ["N", 0.5686, 0.6581, 0.1895], ["N", 0.0105, 0.7795, 0.71], ["O", 0.8366, 0.096, 0.5385], ["O", 0.3036, 0.6215, 0.0613], ["O", 0.356, 0.4756, 0.7532], ["Zn", 0.1767, 0.1623, 0.3253], ["N", 0.6158, 0.2126, 0.154], ["O", 0.8306, 0.0616, 0.2702], ["Zn", 0.5329, 0.1361, 0.6366], ["O", 0.2533, 0.553, 0.3295], ["Zn", 0.1236, 0.7518, 0.8154], ["Zn", 0.5055, 0.6725, 0.0321], ["O", 0.2662, 0.1164, 0.4368], ["Zn", 0.4922, 0.4351, 0.831], ["Zn", 0.5942, 0.882, 0.0658], ["O", 0.6066, 0.6818, 0.91], ["O", 0.7421, 0.4365, 0.0238], ["Zn", 0.2418, 0.3932, 0.6476], ["O", 0.0975, 0.8983, 0.9017], ["O", 0.9332, 0.2601, 0.4401], ["O", 0.7596, 0.8045, 0.777], ["O", 0.6254, 0.0266, 0.6927], ["Ta", 0.3544, 0.8489, 0.6856], ["Zn", 0.9736, 0.9138, 0.7818], ["N", 0.5264, 0.0115, 0.4521], ["Zn", 0.3752, 0.4641, 0.0748], ["O", 0.583, 0.9188, 0.9088], ["N", 0.1238, 0.5995, 0.8799], ["N", 0.7546, 0.8602, 0.2966], ["O", 0.7062, 0.2294, 0.3914], ["Zn", 0.5415, 0.3138, 0.252], ["O", 0.892, 0.6661, 0.5521], ["N", 0.5043, 0.8038, 0.6584], ["O", 0.2201, 0.9649, 0.1216], ["Ta", 0.7988, 0.2553, 0.5167], ["Zn", 0.8438, 0.8995, 0.4295], ["Zn", 0.0014, 0.3545, 0.3223], ["O", 0.4717, 0.2774, 0.3996], ["Zn", 0.3171, 0.2022, 0.7722], ["O", 0.1843, 0.3115, 0.7666], ["O", 0.5073, 0.4983, 0.9942], ["Zn", 0.0481, 0.9233, 0.3036], ["O", 0.836, 0.2578, 0.6781], ["Zn", 0.2725, 0.7764, 0.4458], ["Zn", 0.7446, 0.5065, 0.665], ["Zn", 0.3374, 0.245, 0.4935], ["Zn", 0.9757, 0.1482, 0.1559], ["Zn", 0.9301, 0.1159, 0.6735], ["Zn", 0.0905, 0.9014, 0.057], ["O", 0.4233, 0.425, 0.2231], ["N", 0.5289, 0.5197, 0.4575], ["O", 0.663, 0.4378, 0.2571], ["Zn", 0.572, 0.1527, 0.4173], ["Zn", 0.9348, 0.0903, 0.4038], ["O", 0.868, 0.0542, 0.0561], ["Zn", 0.3698, 0.0031, 0.4704]]}, "structure_after_r2scan": {"lattice_angstrom": [[12.004, 0.169, 0.257], [0.169, 12.429, 0.226], [0.257, 0.226, 11.944]], "sites_fractional": [["Zn", 0.594, 0.8018, 0.7914], ["O", 0.8117, 0.6271, 0.8787], ["O", 0.533, 0.7629, 0.4214], ["Zn", 0.5088, 0.1857, 0.9476], ["O", 0.0438, 0.0931, 0.2917], ["Zn", 0.6125, 0.9298, 0.3363], ["Ta", 0.8412, 0.9315, 0.1621], ["O", 0.3184, 0.7831, 0.2839], ["O", 0.1686, 0.3129, 0.2751], ["Zn", 0.0933, 0.2159, 0.8914], ["O", 0.1154, 0.1878, 0.0687], ["O", 0.3562, 0.68, 0.5683], ["O", 0.3446, 0.9587, 0.7769], ["Zn", 0.9192, 0.3289, 0.0399], ["O", 0.1626, 0.5358, 0.6258], ["N", 0.752, 0.8281, 0.077], ["Zn", 0.4817, 0.7752, 0.2687], ["Zn", 0.9185, 0.3599, 0.7821], ["Zn", 0.4205, 0.9622, 0.9212], ["Zn", 0.3491, 0.9089, 0.1641], ["O", 0.1372, 0.6915, 0.4527], ["O", 0.3844, 0.1827, 0.6301], ["Ta", 0.131, 0.5441, 0.0173], ["Zn", 0.6613, 0.5494, 0.894], ["O", 0.3865, 0.8345, 0.0185], ["O", 0.9983, 0.471, 0.0385], ["O", 0.7417, 0.8736, 0.5352], ["O", 0.6253, 0.2739, 0.6098], ["Zn", 0.7664, 0.2002, 0.2416], ["Ta", 0.5146, 0.6672, 0.5408], ["N", 0.9408, 0.26, 0.9008], ["Zn", 0.5378, 0.3783, 0.5245], ["Zn", 0.464, 0.5422, 0.3182], ["Zn", 0.8394, 0.1403, 0.9255], ["Zn", 0.6737, 0.2918, 0.0306], ["Zn", 0.0362, 0.5495, 0.7514], ["N", 0.2406, 0.4234, 0.0234], ["N", 0.0394, 0.4824, 0.4088], ["N", 0.2829, 0.7397, 0.7833], ["Zn", 0.7509, 0.7201, 0.5139], ["Zn", 0.2573, 0.6651, 0.2073], ["N", 0.8998, 0.3005, 0.2031], ["Ta", 0.7232, 0.7072, 0.2235], ["O", 0.4178, 0.2814, 0.8621], ["O", 0.2203, 0.1156, 0.8842], ["Zn", 0.7563, 0.7695, 0.9298], ["Zn", 0.3116, 0.7312, 0.9355], ["Zn", 0.969, 0.7022, 0.1788], ["N", 0.0092, 0.913, 0.4398], ["N", 0.9107, 0.4872, 0.6955], ["Zn", 0.6858, 0.2825, 0.7641], ["O", 0.2667, 0.3921, 0.4868], ["O", 0.1168, 0.6526, 0.1304], ["Zn", 0.2781, 0.3823, 0.8742], ["Zn", 0.1731, 0.3156, 0.116], ["Zn", 0.2958, 0.3912, 0.3143], ["Zn", 0.9322, 0.5085, 0.531], ["N", 0.8425, 0.6098, 0.1672], ["O", 0.4116, 0.0854, 0.0305], ["O", 0.8474, 0.0277, 0.8023], ["Zn", 0.6822, 0.5025, 0.4081], ["N", 0.6694, 0.1927, 0.9012], ["Zn", 0.7787, 0.9579, 0.6619], ["Zn", 0.6693, 0.0431, 0.8442], ["Zn", 0.2857, 0.6027, 0.7115], ["Zn", 0.87, 0.7032, 0.7257], ["Zn", 0.0118, 0.7695, 0.5362], ["Zn", 0.5832, 0.9238, 0.5711], ["O", 0.6513, 0.6304, 0.6176], ["O", 0.0697, 0.0383, 0.6891], ["N", 0.2701, 0.9015, 0.5464], ["Zn", 0.1088, 0.952, 0.5592], ["Zn", 0.1778, 0.9959, 0.8022], ["Zn", 0.5296, 0.0815, 0.1619], ["Zn", 0.8617, 0.5605, 0.0104], ["Zn", 0.6109, 0.5028, 0.122], ["O", 0.732, 0.6471, 0.3716], ["Zn", 0.8193, 0.4432, 0.2038], ["Zn", 0.2452, 0.0914, 0.0466], ["N", 0.9846, 0.8583, 0.1738], ["O", 0.6488, 0.44, 0.7795], ["O", 0.7798, 0.4214, 0.5113], ["Ta", 0.1681, 0.5395, 0.4585], ["N", 0.5102, 0.9291, 0.1992], ["N", 0.5684, 0.6552, 0.1897], ["N", 0.0056, 0.7905, 0.7014], ["O", 0.842, 0.0944, 0.5534], ["O", 0.3355, 0.6275, 0.0603], ["O", 0.3584, 0.4676, 0.7483], ["Zn", 0.1712, 0.1612, 0.3248], ["N", 0.6169, 0.2073, 0.1655], ["O", 0.8245, 0.0469, 0.278], ["Zn", 0.5352, 0.1441, 0.6406], ["O", 0.2786, 0.5543, 0.33], ["Zn", 0.1175, 0.7501, 0.8045], ["Zn", 0.4909, 0.6969, 0.0463], ["O", 0.2939, 0.128, 0.4027], ["Zn", 0.4939, 0.4177, 0.8229], ["Zn", 0.6006, 0.8922, 0.0655], ["O", 0.5908, 0.6925, 0.9167], ["O", 0.751, 0.4312, 0.0363], ["Zn", 0.2444, 0.3918, 0.6488], ["O", 0.093, 0.8911, 0.898], ["O", 0.9422, 0.2612, 0.4498], ["O", 0.7571, 0.8201, 0.7714], ["O", 0.6261, 0.0296, 0.6897], ["Ta", 0.3517, 0.842, 0.6781], ["Zn", 0.9625, 0.9149, 0.7854], ["N", 0.5288, 0.0126, 0.4478], ["Zn", 0.3859, 0.4707, 0.0652], ["O", 0.5803, 0.929, 0.909], ["N", 0.1183, 0.5988, 0.872], ["N", 0.7529, 0.8506, 0.2921], ["O", 0.7161, 0.222, 0.402], ["Zn", 0.5485, 0.3176, 0.2577], ["O", 0.8921, 0.6648, 0.5538], ["N", 0.5079, 0.8062, 0.6575], ["O", 0.1998, 0.9644, 0.1464], ["Ta", 0.8035, 0.2614, 0.5218], ["Zn", 0.8511, 0.8898, 0.4112], ["Zn", 0.0019, 0.3554, 0.3239], ["O", 0.4843, 0.2845, 0.4105], ["Zn", 0.3146, 0.192, 0.7732], ["O", 0.1866, 0.3068, 0.7724], ["O", 0.53, 0.4648, 0.9876], ["Zn", 0.0776, 0.9333, 0.2858], ["O", 0.8374, 0.2572, 0.684], ["Zn", 0.2659, 0.7826, 0.4427], ["Zn", 0.751, 0.5104, 0.6688], ["Zn", 0.3405, 0.2439, 0.4872], ["Zn", 0.9758, 0.1533, 0.158], ["Zn", 0.9325, 0.1234, 0.687], ["Zn", 0.0914, 0.8976, 0.0523], ["O", 0.4278, 0.425, 0.2198], ["N", 0.5218, 0.5255, 0.4686], ["O", 0.6634, 0.436, 0.2642], ["Zn", 0.5768, 0.1517, 0.4174], ["Zn", 0.9312, 0.0749, 0.4143], ["O", 0.8785, 0.0557, 0.0631], ["Zn", 0.3692, 0.0046, 0.4667]]}, "run_times": ["r²SCAN and HSE06 on the channel's crystal in our DFT code (4 atoms): 11 s on 16 vCPUs (Intel Xeon).", "melt, quench and vibrations of the glass with PET-MAD, 6 runs (140 atoms): 3,930 to 4,071 s each on 4 vCPUs (AMD EPYC).", "r²SCAN relaxation of the glass in our DFT code, 6 runs (140 atoms): 336 to 2,081 s each on 16 vCPUs (AMD EPYC, Intel Xeon).", "levels of the glass in our DFT code, once with HSE06 and twice with dielectric-dependent PBE0, 6 runs (140 atoms): 704 to 1,153 s each on 16 vCPUs (AMD EPYC).", "melt and quench of the insulator on the channel with PET-MAD, 10 runs (316 atoms): 930 to 1,971 s each on 16 vCPUs (AMD EPYC, Intel Xeon).", "r²SCAN relaxation of the stack in our DFT code, 10 runs (406 atoms): 478 to 844 s each on 16 vCPUs (AMD EPYC, Intel Xeon)."]}